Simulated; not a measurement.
{"step": "SiClCH3* → CH3* + SiCl*", "face": "tetragonal MoSi₂(110)", "about": "Part of a network of reactions for the thermal atomic layer deposition of MoSi2 on itself. The slab was cut from the crystal at rev-vdW-DF2's lattice (a = 3.215, c = 7.867 Å), and is 6.8 Å thick, with its lowest 50% of atoms held and Mo and Si outermost. In rev-vdW-DF2 its surface energy is 8% above that of the lowest face that was tried, (112), at chemical potentials midway between those of the film's equilibria with its two neighbouring solids. In rev-vdW-DF2's tests of this slab with Cl, CO and an adatom, a finer k-mesh than the energies' moved an energy of adsorption by up to 0.005 eV (0.2%), a wider cell (where the site was the same) by 0.007 eV (0.3%), and more held layers by 0.04 eV (2.1%), where the percentages are of those energies' mean size. The film is taken to be this form of the crystal, though it may grow in another, or be amorphous.", "method": "Plane-wave PAW DFT in our DFT code. rev-vdW-DF2 made the structures and vibrations, from starts that learned potentials proposed, and r²SCAN+rVV10, optB88-vdW and RPBE are single points on those structures. optB88-vdW is close kin to rev-vdW-DF2, so their agreement shows little, and RPBE has no dispersion, so it binds large fragments too weakly. A star marks what is adsorbed. Each fragment is alone in its cell on a clean face, where a film that grows is crowded and rough. Energies are electronic, with no zero-point energy unless they say so. The slab is Mo28Si56, with its lowest 42 atoms held, in a cell of 1.25 nm² by 25 Å, with a dipole correction. Its k-mesh is 2×2 shifted for structures and 3×3 for energies, which are extrapolated from a Gaussian smearing of 0.2 eV. Each energy had a search for lower electronic states. rev-vdW-DF2's also tested for a magnet, and the other methods have spin only where it found one. Wavenumbers are with the slab held still, so by the reduced mass the stretch of a bond to one of its atoms is too low, by up to about half where that atom is much the lighter. Reactants and products are each at their lowest found, and apart, from runs that aren't among those timed here. Atoms count as bonded within 1.22 times the sum of their covalent radii plus 0.1 Å, and hollows of different stacking aren't told apart.", "search": "The learned potential PET-MAD began 18 scans and 40 guesses with the bonds half made, and refined the lowest, which it also tried at 24 other places. Another learned potential climbed from 32 copies of the lowest tops. DFT tried 2 of the lowest paths, and a lower one may exist. Moves between sites and conformers are taken to be faster than the step. One calculator jumped between all these structures, which is the likely cause of any warning on its trajectory's energy.", "known_errors": ["Against 15 barriers of small molecules on Ru, Rh, Ir and NiAl, derived from measurements (three are those of functionals that match molecular beams, one of them RPBE), the mean absolute error was 0.41 eV (46% of the mean size) in rev-vdW-DF2, 0.50 (55%) in r²SCAN+rVV10, 0.35 (39%) in optB88-vdW and 0.16 (18%) in RPBE. On average rev-vdW-DF2 put the 7 from the gas 0.56 eV (77%) too low, the 5 splittings on the surface 0.29 eV (31%) too low and the 3 recombinations 0.28 eV (22%) too high. In rev-vdW-DF2, 29 differences between them of over 0.2 eV (0.87 on average) were 58% off, and 86% had the right sign. So rev-vdW-DF2 missed our pass mark (0.2 eV and 25%, with differences under 50% off and 85% right in sign). RPBE met it. Trends between faces are barely tested. No measured case had a halogen, a precursor or a large ligand, or was on Mo or a silicide.", "A random 162 steps were searched again on PET-MAD alone, about three times as hard and from another seed. In rev-vdW-DF2 its top was over 0.1 eV lower (about 14% of a typical barrier) in 24, and that much higher in 11. Only 10 of the lower ones were converged saddles that lead to the products, and those were at most 0.5 eV lower.", "As a test of the program alone, VASP made r²SCAN+rVV10 single points on the same structures for 1099 steps of smaller fragments without spin. Its barriers differed from our DFT code's by a mean 0.004 eV (0.6% of their mean size), and by at most 0.03."], "outcome": "The top is a saddle that was converged on DFT's forces, with a negative curvature along its mode. DFT relaxations from its two sides gave the structures before and after it. Those could stop at 0.05 eV/Å, so either may be a shelf and no true minimum.", "top_above_the_reactants_eV": {"rev-vdW-DF2": 0.97, "r²SCAN+rVV10": 1.03, "optB88-vdW": 0.99, "RPBE": 0.98, "range": "0.06 eV, 6% of their mean size (0.06 eV without RPBE)"}, "reaction_energy_eV": {"rev-vdW-DF2": 0.54, "r²SCAN+rVV10": 0.58, "optB88-vdW": 0.56, "RPBE": 0.55, "range": "0.04 eV, 7% of their mean size (0.04 eV without RPBE)", "signs": "agree"}, "rates": {"about": "By transition-state theory, at kT/h over the highest in free energy of the top and the two sides, with no tunnelling, diffusion or count of equivalent paths. Where two fragments meet, a constant is per site, and is to be multiplied by both coverages. The adsorbate's atoms vibrate harmonically on a rigid slab, with imaginary modes and those under 50 cm⁻¹ raised to that, which understates the entropy of what is loosely bound.", "°C": [200, 300, 400], "forward": {"rev-vdW-DF2_zero_point_change_to_the_top_eV": -0.03, "rev-vdW-DF2_prefactor_over_the_top_at_300_°C_per_s": "2.6e+12", "log10_rate_constant_per_s": {"rev-vdW-DF2": [2.3, 4.1, 5.4], "r²SCAN+rVV10": [1.7, 3.6, 4.9], "optB88-vdW": [2.1, 3.9, 5.2], "RPBE": [2.2, 4.0, 5.3], "range": [0.6, 0.5, 0.5], "range_without_RPBE": [0.6, 0.5, 0.5]}}, "backward": {"rev-vdW-DF2_zero_point_change_to_the_top_eV": 0.0, "rev-vdW-DF2_prefactor_over_the_top_at_300_°C_per_s": "5.5e+12", "log10_rate_constant_per_s": {"rev-vdW-DF2": [8.1, 8.9, 9.5], "r²SCAN+rVV10": [7.9, 8.8, 9.4], "optB88-vdW": [8.1, 8.9, 9.5], "RPBE": [8.1, 8.9, 9.5], "range": [0.2, 0.1, 0.1], "range_without_RPBE": [0.2, 0.1, 0.1]}}}, "in_rev-vdW-DF2": {"apart": {"SiClCH3*": "Si to 2 Mo and 2 Si; Cl to 1 Mo", "CH3*": "C to 1 Mo and 1 Si; H to 1 Mo", "SiCl*": "Si to 2 Mo and 2 Si"}, "along_the_path": {"before": {"eV_against_the_top_on_the_structures_mesh": -0.97, "parting_C1–Si5_Å": 1.88, "bonded": "Si to 2 Mo and 2 Si; Cl to 1 Mo"}, "top": {"eV_against_the_top_on_the_structures_mesh": 0.0, "parting_C1–Si5_Å": 2.45, "bonded": "C to 1 Mo; Si to 2 Mo and 2 Si"}, "after": {"eV_against_the_top_on_the_structures_mesh": -0.26, "parting_C1–Si5_Å": 3.37, "bonded": "C to 1 Mo; Si to 2 Mo and 2 Si"}}, "at_the_top": {"bonds_to_the_slab_Å": {"C1–Mo(s)": [2.41], "Si5–Si(s)": [2.25, 2.25], "Si5–Mo(s)": [2.65, 3.02]}, "own_bonds_Å": {"C1–H2": 1.1, "C1–H3": 1.1, "C1–H4": 1.1, "Si5–Cl6": 2.08}, "bader_charge_e": -0.57, "bader_charges_e": {"C1": -0.4, "H2": 0.01, "H3": 0.02, "H4": 0.01, "Si5": 0.53, "Cl6": -0.73}, "work_function_eV": {"clean": 4.45, "with_it": 4.64}, "d_band_centre_of_the_bonded_atoms_when_clean_eV": -0.11, "largest_move_of_a_slab_atom_Å": 0.23, "wavenumbers_cm-1": "225i 43 86 92 160 216 245 329 344 554 595 693 1150 1389 1413 2934 3012 3021", "structure_Å": "C1 0.00 0.00 2.43; H2 0.94 0.08 3.00; H3 -0.26 -1.07 2.40; H4 -0.81 0.50 2.99; Si5 0.50 2.27 1.65; Cl6 0.66 2.85 3.64; Mo(s) 0.10 0.21 0.03; Si(s) 2.01 2.25 -0.02; Si(s) -0.92 2.82 -0.01; Mo(s) 0.97 4.71 -0.07"}}, "run_times": ["a search for a fragment's poses with the learned potential PET-MAD (90 atoms): 559 s on 16 vCPUs (Intel Xeon).", "a search for a step's saddles with the learned potential PET-MAD (90 atoms): 843 s on 16 vCPUs (AMD EPYC).", "rev-vdW-DF2 search for a saddle and its ends in our DFT code, with the learned potential PET-MAD choosing the steps, 2 runs (90 atoms): 515 to 550 s each on 16 vCPUs (AMD EPYC).", "rev-vdW-DF2 relaxation of a slab in our DFT code (84 atoms): 23 s on 16 vCPUs (AMD EPYC).", "rev-vdW-DF2 single point on a slab in our DFT code, with a search for lower electronic states, 3 runs (84 to 90 atoms): 23 to 874 s each on 16 vCPUs (AMD EPYC, Intel Xeon).", "r²SCAN+rVV10 single point on a slab in our DFT code, with a search for lower electronic states, 2 runs (84 to 90 atoms): 89 to 135 s each on 16 vCPUs (AMD EPYC).", "optB88-vdW single point on a slab in our DFT code, with a search for lower electronic states, 2 runs (84 to 90 atoms): 34 to 41 s each on 16 vCPUs (AMD EPYC).", "RPBE single point on a slab in our DFT code, with a search for lower electronic states, 2 runs (84 to 90 atoms): 37 to 38 s each on 16 vCPUs (AMD EPYC).", "searches for saddles and their ends with a learned potential, and not DFT (90 atoms): 21 s on one shared H100.", "rev-vdW-DF2 force constants of an adsorbate by finite differences in our DFT code (90 atoms): 563 s on 16 vCPUs (AMD EPYC)."]}